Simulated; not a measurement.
{"material": "amorphous As₃₁Ge₂₄Se₃₇Te₈", "nominal_atomic_percent": {"As": 31.0, "Ge": 24.0, "Se": 37.0, "Te": 8.0}, "how_its_cells_were_made": "A learned potential (a NEP) cooled 6 melts of about 100 atoms (starting temperature 1200 K) at 0.7 K/ps, under 0.3 GPa, and another, PET-MAD, annealed them. VASP, in r²SCAN+rVV10 without spin, then relaxed each glass's atoms and volume at 0 K. The melts were cooled under a load, which was chosen to bring six trial glasses near their measured densities. So fast a quench leaves more disorder than a real glass has, and the composition may really crystallise or unmix.", "cell": "Number 2 of 6. One cell's values scatter about the glass's.", "atoms_in_the_cell": {"As": 32, "Ge": 25, "Se": 38, "Te": 8}, "structure": {"method": "A learned potential's quench, last relaxed in r²SCAN+rVV10 by our DFT code.", "cubic_cell_side_angstrom": 14.273, "positions_angstrom": {"As": [[5.89, 12.38, 4.4], [12.71, 9.93, 3.35], [13.7, 7.67, 2.87], [8.76, 0.04, 9.94], [10.61, 13.07, 0.3], [11.46, 10.35, 12.89], [2.68, 3.5, 7.41], [10.17, 7.91, 10.0], [11.28, 4.47, 10.96], [13.95, 10.86, 1.35], [12.52, 12.59, 13.09], [5.98, 0.73, 7.28], [2.17, 12.93, 10.6], [2.97, 5.62, 12.56], [2.07, 9.08, 9.5], [7.43, 5.96, 4.66], [10.7, 5.02, 0.68], [2.68, 0.97, 9.75], [9.52, 6.1, 11.6], [5.98, 12.41, 0.47], [13.02, 1.81, 13.37], [11.76, 6.12, 9.2], [3.22, 3.1, 13.37], [1.59, 4.47, 9.43], [9.76, 7.84, 3.28], [10.55, 7.08, 13.58], [0.11, 0.74, 0.77], [5.67, 4.06, 4.43], [7.64, 10.69, 5.06], [13.28, 1.32, 2.97], [0.95, 2.45, 10.78], [9.1, 10.77, 12.08]], "Ge": [[7.15, 0.09, 3.67], [13.71, 4.43, 8.08], [5.18, 5.42, 11.39], [3.87, 7.58, 8.36], [3.74, 1.05, 11.97], [12.58, 13.79, 10.83], [11.78, 6.24, 5.92], [4.56, 3.97, 1.04], [12.83, 4.17, 14.02], [4.96, 9.29, 11.67], [1.01, 5.28, 4.88], [6.73, 2.68, 10.97], [3.41, 11.15, 8.9], [0.71, 11.18, 7.14], [8.15, 13.83, 7.59], [7.93, 9.68, 14.02], [1.54, 11.06, 2.95], [6.73, 1.96, 5.26], [4.41, 11.99, 2.34], [13.1, 13.44, 5.85], [9.73, 0.55, 5.91], [11.63, 6.39, 2.49], [10.88, 1.26, 0.08], [1.55, 2.69, 0.93], [6.1, 8.76, 5.58]], "Se": [[5.31, 11.25, 10.47], [7.21, 7.07, 6.82], [14.25, 12.13, 10.19], [8.93, 2.75, 5.56], [2.7, 8.55, 11.8], [14.02, 6.61, 6.77], [3.14, 5.63, 6.35], [10.94, 8.37, 5.37], [10.63, 9.72, 2.06], [3.48, 9.83, 2.23], [6.76, 4.25, 12.78], [0.36, 4.74, 1.16], [8.85, 12.99, 12.92], [7.75, 11.22, 1.62], [9.39, 13.56, 3.92], [13.31, 5.33, 12.0], [4.0, 6.22, 0.39], [2.62, 13.49, 12.99], [10.85, 13.32, 9.23], [10.42, 5.13, 7.51], [5.07, 3.78, 9.64], [4.65, 13.28, 6.23], [11.14, 2.11, 2.32], [4.1, 9.4, 6.71], [2.51, 13.27, 2.92], [6.06, 0.55, 11.81], [8.39, 7.43, 0.37], [13.23, 1.59, 9.72], [0.61, 3.06, 6.15], [11.95, 1.2, 6.33], [12.94, 13.23, 3.44], [9.37, 2.45, 13.14], [8.53, 2.43, 9.44], [5.56, 9.42, 13.94], [5.85, 7.42, 3.57], [11.91, 4.7, 4.17], [1.05, 13.59, 6.56], [1.03, 9.95, 4.96]], "Te": [[12.36, 9.18, 10.72], [7.92, 11.24, 7.58], [6.63, 0.58, 1.19], [6.94, 4.0, 2.15], [12.24, 11.35, 7.0], [0.18, 8.44, 0.49], [3.13, 2.9, 2.98], [6.4, 7.54, 10.43]]}}, "density": {"method": "The volume that VASP's r²SCAN+rVV10 gave after the learned potential's quench.", "known_error": "It was about 4% under the measured density in 32 chalcogenide glasses and films.", "g_per_cm3": 4.7}, "thermal_conductivity": {"method": "Calculated by the harmonic theory of Allen and Feldman, in r²SCAN+rVV10 without spin, by our plane-wave PAW DFT code. That relaxed the cell's atoms again at its volume, to 0.003 eV/Å, and found its force constants by perturbation theory, at 300 eV and Γ. They were interpolated to 4×4×4 wavevectors, with the long-ranged forces of the Born charges. A mode's diffusivity sums its couplings to the others by the heat flux, and we gave that sum's delta function a Gaussian's standard deviation of 0.41 meV, which is four spacings of the lower half of the modes. The modes have Bose–Einstein statistics, and the structure is frozen at every temperature. Anharmonicity, the long free paths of sound waves, any electrons' heat and a film's interfaces are left out.", "known_error": "It usually reads low, and it failed its check on changes. For about 35 chalcogenide glasses and films at room temperature, it gave a median of about 0.75 of the measured value, and 0.6 to 1.15 for eight in ten. Most bulk selenides read about 0.7, as did Ge₂Sb₂Te₅, the best-measured film, while one laboratory's films and two Te-rich glasses mostly read high. It followed the changes among bulk Ge–Ga–Se glasses, but among like tellurides it did worse than assuming none. Other temperatures are unchecked, and many such glasses soften or crystallise below 600 K.", "at_300_k_w_per_m_k": 0.151, "along_x_y_and_z_at_300_k_w_per_m_k": [0.153, 0.145, 0.155], "by_temperature_w_per_m_k": {"100 K": 0.136, "150 K": 0.144, "200 K": 0.148, "250 K": 0.15, "300 K": 0.151, "400 K": 0.153, "500 K": 0.153, "600 K": 0.153}}, "dielectric_response": {"method": "Perturbation theory in r²SCAN+rVV10 by our DFT code, on one shifted k-point, with the ions' part from the harmonic modes at Γ. One soft mode can dominate that part in a cell.", "known_error": "These weren't checked against measurements, and defect levels in a quenched cell's gap can inflate them. In 99 chalcogenide cells the electronic constant was a median 6% above that of a method in VASP, and the static one 9%. In this cell, the program warned that the k-points may be too few for this response.", "electronic_dielectric_constant": 10.9, "static_dielectric_constant": 17.0, "mean_born_charges_e": {"As": 0.47, "Ge": 2.14, "Se": -1.61, "Te": -0.94}}, "run_times": ["r²SCAN+rVV10 relaxation, perturbation theory with a field and Allen–Feldman sums in our DFT code (103 atoms): 1,035 s on 16 vCPUs (AMD EPYC)."]}